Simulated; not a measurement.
{"step": "AlH2(CH3O)* → AlH(CH3O)* + H*", "face": "D0₂₃-ZrAl₃(110)", "about": "Part of a network of reactions for the thermal atomic layer deposition of ZrAl3 on itself. The slab was cut from the crystal at rev-vdW-DF2's lattice (a = 4.007, c = 17.296 Å), and is 8.6 Å thick, with its lowest 57% of atoms held and Al outermost. In rev-vdW-DF2 it had the lowest surface energy of 26 endings of 5 low-index faces that aren't polar, each in its smallest cell, at chemical potentials midway between those of the film's equilibria with its two neighbouring solids. In rev-vdW-DF2's tests of this slab with Cl, CO and an adatom, a finer k-mesh than the energies' moved an energy of adsorption by up to 0.03 eV (1.9%), a wider cell (where the site was the same) by 0.01 eV (0.7%), and more held layers by 0.05 eV (3.6%), where the percentages are of those energies' mean size. The film is taken to be this form of the crystal, though it may grow in another, or be amorphous.", "method": "Plane-wave PAW DFT in our DFT code. rev-vdW-DF2 made the structures and vibrations, from starts that learned potentials proposed, and r²SCAN+rVV10, optB88-vdW and RPBE are single points on those structures. optB88-vdW is close kin to rev-vdW-DF2, so their agreement shows little, and RPBE has no dispersion, so it binds large fragments too weakly. A star marks what is adsorbed. Each fragment is alone in its cell on a clean face, where a film that grows is crowded and rough. Energies are electronic, with no zero-point energy unless they say so. The slab is Al66Zr18, with its lowest 48 atoms held, in a cell of 1.47 nm² by 25 Å, with a dipole correction. Its k-mesh is 2×2 shifted for structures and 3×3 shifted for energies, which are extrapolated from a Gaussian smearing of 0.2 eV. Each energy had a search for lower electronic states. rev-vdW-DF2's also tested for a magnet, and the other methods have spin only where it found one. Wavenumbers are with the slab held still, so by the reduced mass the stretch of a bond to one of its atoms is too low, by up to about half where that atom is much the lighter. Reactants and products are each at their lowest found, and apart, from runs that aren't among those timed here. Free molecules and solids were relaxed in rev-vdW-DF2 too, in cells and meshes of their own, and each method has one cutoff for them and the slab. Atoms count as bonded within 1.22 times the sum of their covalent radii plus 0.1 Å, and hollows of different stacking aren't told apart.", "search": "The learned potential PET-MAD began 18 scans and 40 guesses with the bonds half made, and refined the lowest, which it also tried at 24 other places. Another learned potential climbed from 32 copies of the lowest tops. DFT tried 2 of the lowest paths, and a lower one may exist. Moves between sites and conformers are taken to be faster than the step. One calculator jumped between all these structures, which is the likely cause of any warning on its trajectory's energy.", "known_errors": ["Against 15 barriers of small molecules on Ru, Rh, Ir and NiAl, derived from measurements (three are those of functionals that match molecular beams, one of them RPBE), the mean absolute error was 0.41 eV (46% of the mean size) in rev-vdW-DF2, 0.50 (55%) in r²SCAN+rVV10, 0.35 (39%) in optB88-vdW and 0.16 (18%) in RPBE. On average rev-vdW-DF2 put the 7 from the gas 0.56 eV (77%) too low, the 5 splittings on the surface 0.29 eV (31%) too low and the 3 recombinations 0.28 eV (22%) too high. In rev-vdW-DF2, 29 differences between them of over 0.2 eV (0.87 on average) were 58% off, and 86% had the right sign. So rev-vdW-DF2 missed our pass mark (0.2 eV and 25%, with differences under 50% off and 85% right in sign). RPBE met it. Trends between faces are barely tested. No measured case had a halogen, a precursor or a large ligand, or was on Mo or a silicide.", "In all 26 whole reactions that were checked against tabulated enthalpies (of metal halides, carbonyls and RuO₄), all four methods put the way from the gaseous precursor to the film too far uphill, by a mean 1.6 to 1.9 eV a molecule (47% to 57% of the mean size). Their spread doesn't show this error, and how it's shared among the steps is unknown.", "A random 162 steps were searched again on PET-MAD alone, about three times as hard and from another seed. In rev-vdW-DF2 its top was over 0.1 eV lower (about 14% of a typical barrier) in 24, and that much higher in 11. Only 10 of the lower ones were converged saddles that lead to the products, and those were at most 0.5 eV lower.", "As a test of the program alone, VASP made r²SCAN+rVV10 single points on the same structures for 1099 steps of smaller fragments without spin. Its barriers differed from our DFT code's by a mean 0.004 eV (0.6% of their mean size), and by at most 0.03."], "outcome": "The top is a saddle that was converged on DFT's forces, with a negative curvature along its mode. DFT relaxations from its two sides gave the structures before and after it. Those could stop at 0.05 eV/Å, so either may be a shelf and no true minimum.", "top_above_the_reactants_eV": {"rev-vdW-DF2": 0.26, "r²SCAN+rVV10": 0.32, "optB88-vdW": 0.28, "RPBE": 0.26, "range": "0.06 eV, 21% of their mean size (0.06 eV without RPBE)"}, "top_above_the_free_molecule_eV": {"rev-vdW-DF2": -2.25, "r²SCAN+rVV10": -2.46, "optB88-vdW": -2.2, "RPBE": -1.61, "range": "0.85 eV, 40% of their mean size (0.26 eV without RPBE)", "signs": "agree"}, "reaction_energy_eV": {"rev-vdW-DF2": 0.12, "r²SCAN+rVV10": 0.16, "optB88-vdW": 0.15, "RPBE": 0.11, "range": "0.05 eV, 37% of their mean size (0.04 eV without RPBE)", "signs": "agree"}, "rates": {"about": "By transition-state theory, at kT/h over the highest in free energy of the top and the two sides, with no tunnelling, diffusion or count of equivalent paths. Where two fragments meet, a constant is per site, and is to be multiplied by both coverages. The adsorbate's atoms vibrate harmonically on a rigid slab, with imaginary modes and those under 50 cm⁻¹ raised to that, which understates the entropy of what is loosely bound.", "°C": [200, 300, 400], "forward": {"rev-vdW-DF2_zero_point_change_to_the_top_eV": -0.06, "rev-vdW-DF2_prefactor_over_the_top_at_300_°C_per_s": "1.9e+13", "log10_rate_constant_per_s": {"rev-vdW-DF2": [11.1, 11.5, 11.8], "r²SCAN+rVV10": [10.5, 11.0, 11.4], "optB88-vdW": [10.9, 11.4, 11.7], "RPBE": [11.1, 11.5, 11.8], "range": [0.6, 0.5, 0.4], "range_without_RPBE": [0.6, 0.5, 0.4]}}, "backward": {"rev-vdW-DF2_zero_point_change_to_the_top_eV": -0.03, "rev-vdW-DF2_prefactor_over_the_top_at_300_°C_per_s": "9.2e+12", "log10_rate_constant_per_s": {"rev-vdW-DF2": [11.7, 12.0, 12.2], "r²SCAN+rVV10": [11.5, 11.8, 12.0], "optB88-vdW": [11.9, 12.1, 12.3], "RPBE": [11.6, 11.9, 12.1], "range": [0.4, 0.3, 0.3], "range_without_RPBE": [0.4, 0.3, 0.3]}}, "from_the_gas": {"about": "Of an ideal gas that is trapped at every collision, and then either leaves or takes this step, on 15 sites a nm².", "collisions_per_site_and_s_at_10_Pa": [10000.0, 9500.0, 8700.0], "log10_chance_per_collision": {"rev-vdW-DF2": [0.0, 0.0, 0.0], "r²SCAN+rVV10": [0.0, 0.0, 0.0], "optB88-vdW": [0.0, 0.0, 0.0], "RPBE": [0.0, 0.0, 0.0], "range": [0.0, 0.0, 0.0], "range_without_RPBE": [0.0, 0.0, 0.0]}}}, "in_rev-vdW-DF2": {"apart": {"AlH2(CH3O)*": "Al to 3 Al and 1 Zr; O to 1 Al; H to 1 Al", "AlH(CH3O)*": "Al to 4 Al and 1 Zr; O to 1 Al", "H*": "H to 2 Al"}, "along_the_path": {"before": {"eV_against_the_top_on_the_structures_mesh": -0.25, "parting_Al1–H7_Å": 1.85, "bonded": "Al to 3 Al and 1 Zr; O to 1 Al; H to 1 Al"}, "top": {"eV_against_the_top_on_the_structures_mesh": 0.0, "parting_Al1–H7_Å": 3.17, "bonded": "Al to 4 Al and 1 Zr; O to 1 Al; H to 1 Al"}, "after": {"eV_against_the_top_on_the_structures_mesh": -0.14, "parting_Al1–H7_Å": 3.7, "bonded": "Al to 4 Al and 1 Zr; O to 1 Al; H to 2 Al"}}, "at_the_top": {"bonds_to_the_slab_Å": {"Al1–Zr(s)": [2.8], "Al1–Al(s)": [2.86, 2.92, 2.98, 3.12], "O6–Al(s)": [1.88], "H7–Al(s)": [1.66]}, "own_bonds_Å": {"C2–H3": 1.1, "C2–H4": 1.1, "C2–H5": 1.1, "Al1–O6": 1.86, "C2–O6": 1.44, "Al1–H8": 1.6}, "bader_charge_e": -1.23, "bader_charges_e": {"Al1": 1.14, "C2": 0.46, "H3": 0.03, "H4": 0.02, "H5": 0.02, "O6": -1.48, "H7": -0.72, "H8": -0.71}, "work_function_eV": {"clean": 4.21, "with_it": 4.13}, "d_band_centre_of_the_bonded_atoms_when_clean_eV": 1.24, "largest_move_of_a_slab_atom_Å": 0.19, "wavenumbers_cm-1": "311i 46 88 101 129 156 192 241 353 407 426 484 616 998 1133 1155 1418 1438 1446 1557 1808 2926 2999 3023", "structure_Å": "Al1 0.00 0.00 1.29; C2 2.57 0.22 2.81; H3 1.93 0.02 3.68; H4 3.47 -0.40 2.86; H5 2.85 1.29 2.81; O6 1.83 -0.08 1.61; H7 -0.04 3.16 1.51; H8 -0.69 -0.20 2.72; Zr(s) -0.24 0.21 -1.49; Al(s) -0.76 2.63 0.12; Al(s) -2.75 0.68 -0.01; Al(s) 2.46 -0.27 -0.15; Al(s) 0.33 -2.40 -0.34"}}, "notes": ["No barrier was sought between the gas and its adsorbed state."], "run_times": ["a search for a fragment's poses with the learned potential PET-MAD (92 atoms): 574 s on 16 vCPUs (AMD EPYC).", "a search for a step's saddles with the learned potential PET-MAD (92 atoms): 645 s on 16 vCPUs (AMD EPYC).", "rev-vdW-DF2 search for a saddle and its ends in our DFT code, with the learned potential PET-MAD choosing the steps (92 atoms): 441 s on 16 vCPUs (AMD EPYC).", "rev-vdW-DF2 relaxation of a slab in our DFT code (84 atoms): 34 s on 16 vCPUs (Intel Xeon).", "rev-vdW-DF2 single point on a slab in our DFT code, with a search for lower electronic states, 3 runs (84 to 92 atoms): 63 to 272 s each on 16 vCPUs (AMD EPYC, Intel Xeon).", "r²SCAN+rVV10 single point on a slab in our DFT code, with a search for lower electronic states, 2 runs (84 to 92 atoms): 99 to 202 s each on 16 vCPUs (AMD EPYC, Intel Xeon).", "optB88-vdW single point on a slab in our DFT code, with a search for lower electronic states, 2 runs (84 to 92 atoms): 56 to 75 s each on 16 vCPUs (AMD EPYC).", "RPBE single point on a slab in our DFT code, with a search for lower electronic states, 2 runs (84 to 92 atoms): 31 to 84 s each on 16 vCPUs (AMD EPYC, Intel Xeon).", "searches for saddles and their ends with a learned potential, and not DFT (92 atoms): 16 s on one shared H100.", "rev-vdW-DF2 force constants of an adsorbate by finite differences in our DFT code, 2 runs (92 atoms): 482 to 1,304 s each on 16 vCPUs (AMD EPYC, Intel Xeon)."]}